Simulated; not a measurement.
{"formula": "SrLaAgTe3", "space_group": "P2_1/m", "property": "band gap", "method": {"name": "HSE06, without phonons or spin–orbit coupling, but for the values that name the coupling", "program": "dft", "known_error": "In our tests on 80 compounds of Cu or Ag, HSE06 missed the measured gap by 0.35 eV on average, and was usually too narrow."}, "notes": ["The change that spin–orbit coupling makes to the gap is from HSE06 made self-consistent with it.", "Coordinates of k are in the reciprocal axes of the conventional cell."], "caution": "The crystal's structure or ground state is in some doubt; see the notes after the results.", "values": {"band_gap_eV": 1.3, "gap_type": "indirect", "valence_top_at": "Γ", "conduction_bottom_at": "zone-boundary point k = (0, 0, 0.5)", "least_direct_gap_eV": 1.33, "least_direct_gap_at": "zone-boundary point k = (0, 0, 0.5)", "band_gap_with_spin_orbit_eV": 1.14, "least_direct_gap_with_spin_orbit_eV": 1.19}, "structure": {"cell": {"a": 9.247, "b": 4.5, "c": 9.975, "beta": 102.93}, "sites": [["Ag", "2e", 0.0811, 0.25, 0.0774], ["Sr", "2e", 0.1874, 0.25, 0.7402], ["La", "2e", 0.6767, 0.25, 0.6704], ["Te", "2e", 0.0883, 0.25, 0.3659], ["Te", "2e", 0.5722, 0.25, 0.3354], ["Te", "2e", 0.7572, 0.25, 0.9958]], "relaxed_in": "r²SCAN+rVV10", "starting_structure": "a calculated one from the Open Quantum Materials Database"}, "ground_state": {"method": "r²SCAN+rVV10", "program": "dft", "energy_above_hull_meV_per_atom": 26, "band_gap_eV": 0.98, "band_gap_with_spin_orbit_eV": 0.88, "magnetic_order": "none"}, "notes_on_the_results": {"notes": ["The remaining notes are on the crystal's structure and ground state.", "The crystal's relaxation moved far from the starting structure."]}, "run_times": {"this_property": ["HSE06 single point with band energies (12 atoms, 48 k-points, bands at 2 k-points): 27 s on 32 vCPUs (AMD EPYC).", "HSE06 single point with band energies (12 atoms, 12 k-points, bands at 1 k-point): 13 s on 16 vCPUs (AMD EPYC).", "HSE06 single point (12 atoms, 48 k-points): 23 s on 32 vCPUs (AMD EPYC).", "HSE06+SOC single point with band energies (12 atoms, 12 k-points, bands at 1 k-point): 45 s on 32 vCPUs (AMD EPYC).", "Together these used 54 vCPU-minutes."]}}